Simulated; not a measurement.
{"formula": "Y2AlSn2", "space_group": "P4/mbm", "property": "Bader charges", "method": {"name": "r²SCAN, with Bader's analysis of the density", "program": "our DFT code", "known_error": "In our tests on over 100 crystals, our DFT code's and VASP's mean charges of an element differed by 0.01 e in the median, and by about 0.3 e at most, in perchlorates, where our DFT code's match a calculation with all the electrons."}, "notes": ["A Bader charge is not an oxidation state: in a salt it's usually smaller, and in an alloy it also counts how the atoms share the space.", "Our own script averages the atoms' charges, and gives any maximum of the density on a bond between two like atoms of a non-metal or metalloid to those atoms.", "Electrons between the atoms, as in an electride, count as an atom's unless the density has a maximum there.", "The values leave out spin–orbit coupling."], "caution": "The crystal's structure or ground state is in some doubt; see the notes after the results.", "values": {"mean_charges_e": {"Y": 1.51, "Al": 0.24, "Sn": -1.63}, "mean_basin_volumes_Å3": {"Y": 17.9, "Al": 22.4, "Sn": 33.8}}, "structure": {"cell": {"a": 7.421, "c": 4.569}, "sites": [["Y", "4g", 0.1732, 0.6732, 0], ["Al", "2b", 0, 0, 0.5], ["Sn", "4h", 0.3636, 0.8636, 0.5]], "relaxed_in": "r²SCAN", "starting_structure": "a calculated one from the Alexandria database"}, "ground_state": {"method": "r²SCAN", "program": "our DFT code", "energy_above_hull_meV_per_atom": 104, "magnetic_order": "none"}, "notes_on_the_results": {"notes": ["The remaining notes are on the crystal's structure and ground state.", "Another structure of this formula, one built by analogy with a form of Y₂AlSi₂, in space group Immm, lies 40 meV per atom below the crystal."]}, "run_times": {"this_property": ["Our DFT code, r²SCAN single point with Bader charges (10 atoms, 350 k-points): 41 s on 4 vCPUs (Intel Xeon)."]}}